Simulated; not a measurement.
{"formula": "MgPtIn5", "space_group": "P4/mmm", "property": "orbital make-up of the electronic states", "method": {"name": "r²SCAN, with Löwdin's projections of the states", "program": "our DFT code", "known_error": "In our tests on 61 crystals, our DFT code and VASP agreed within 0.05 eV on a centre and 1 point on a share nine times in ten, but another choice of orbitals often changes a share by 10 to 60% of itself, and typically moves a centre by 0.1 eV, or by 0.3 for an early metal's d and 0.7 for a metal's p."}, "notes": ["Our DFT code projects the states on free atoms' orbitals, made orthogonal by Löwdin's method, and our own script averages over energy, so counts and shares are approximate.", "A shell's centre is the mean energy of the middle 80% of its filled states, over all its element's atoms, and its marks are the means around their 10% and 90% points. Its count includes its share of the bonds, so a formally empty shell has one too.", "Energies are from the Fermi level, and states are counted down to −12 eV, or −17 for In 5s and In 5p. A shell may have gaps between its marks, so its centre is a mean and needn't be a level. Weight in a distant band can pull a mark far out, and the centre too.", "Densities of states are of both spins, and are converged to about 5%, except beside narrow peaks and in dips. Those at the Fermi level are averaged over about 0.1 eV, so beside a steep edge they take in its tail.", "The rest of the states lies in shells that aren't named, such as most elements' outer s, or in no orbital, as between the atoms. Most metals' empty p shells aren't projected on, so their neighbours' counts and shares take in part of that weight.", "These states are calculated without spin–orbit coupling, which would split In 5p and Pt 5d."], "structure": {"cell": {"a": 4.622, "c": 7.609}, "sites": [["Mg", "1a", 0, 0, 0], ["Pt", "1b", 0, 0, 0.5], ["In", "1c", 0.5, 0.5, 0], ["In", "4i", 0, 0.5, 0.2926]], "relaxed_in": "r²SCAN", "starting_structure": "a calculated one from the Alexandria database"}, "values": {"filled_shells": {"Pt 5d": {"electrons_per_atom": 9.0, "centre_eV": -3.71, "lower_mark_eV": -5.2, "upper_mark_eV": -2.1}, "In 5s": {"electrons_per_atom": 1.2, "centre_eV": -5.5, "lower_mark_eV": -8.9, "upper_mark_eV": -1.1}, "In 5p": {"electrons_per_atom": 2.1, "centre_eV": -3.71, "lower_mark_eV": -7.8, "upper_mark_eV": -0.8}}, "states_at_the_fermi_level_per_eV_per_atom": 0.41, "mean_states_per_eV_per_atom_in_ranges_from_the_fermi_level": {"−1.5 to 0 eV": 0.36, "−0.3 to 0 eV": 0.35, "0 to 0.3 eV": 0.39, "0 to 1.5 eV": 0.44}, "shares_at_the_fermi_level_percent": {"In 5p": 53, "In 5s": 25, "Pt 5d": 8, "the rest": 14}, "states_at_the_fermi_level_per_eV_per_atom_of_its_element": {"Pt 5d": 0.23, "In 5s": 0.14, "In 5p": 0.3}}, "ground_state": {"method": "r²SCAN", "program": "our DFT code", "energy_above_hull_meV_per_atom": 82, "magnetic_order": "none"}, "notes_on_the_results": {"notes": ["Within 1.5 eV of the Fermi level the density of states, per eV and atom and averaged over about 0.1 eV, is highest (0.49) at +0.85 eV. Within 1.5 eV of the Fermi level it is lowest (0.33) at −1.10 eV."]}, "run_times": {"this_property": ["Our DFT code, r²SCAN single point with density of states (7 atoms, 320 k-points, 1,764-point k-mesh for the density of states): 64 s on 4 vCPUs (Intel Xeon)."]}}